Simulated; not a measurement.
{"conductor": "Al (fcc)", "space_group": "Fm-3m (225)", "shape": "a free-standing (111) film", "atoms_in_the_bare_cut's_repeat": "Al3", "cover_on_the_upper_face": "O", "nominal_thickness_nm_at_r²SCAN's_lattice": 0.69, "series": ["The (111) films of Al (fcc), with O on the upper face", "Covers on the 0.69 nm (111) film of Al (fcc)"], "about": "The ballistic conductance counts the channels that are open along the current, with the atoms at rest. It's the most that this perfect periodic structure could pass, with ideal contacts, and isn't a resistivity: a real line conducts far less once it's longer than a mean free path, and roughness can scatter its surface's states most.", "method": "Plane-wave PAW DFT in VASP, in r²SCAN, PBEsol and RPBE, at 450 eV, with the datasets O and Al, about 13 Å of vacuum and no dipole correction. The structure is r²SCAN's, and in PBEsol and RPBE it's scaled evenly to that method's own bulk volume, without being relaxed again. The self-consistent run, which gives the work function, has a Gaussian smearing of 0.06 eV, and k-points that span 96 Å or more. In its fixed potential we took the bands and their slopes at 1705 k-points in r²SCAN, on a mesh that is 4 times as fine near the Fermi level. Our own script then continued each level linearly across its cell of that mesh, found the chemical potential at 300 K, and averaged the number of open channels over the electrons' energies. The bulk's values are calculated likewise, along the same direction. The nominal thickness is that of a layer that holds the conductor's atoms at the bulk's mean volume for an atom. The adsorption energy is over the bare film and half of a molecule of O2, at 0 K and with no zero-point energy, so a negative one binds. 1 fΩ m² is 10⁻¹⁵ Ω m², and one quantum is 77.5 µS.", "structure_found_by": "It's a flat cut through the crystal. It keeps r²SCAN's bulk lattice along its plane, in the shortest repeat. PBEsol relaxed all its atoms, both as cut and from a shaken start with no symmetry. The shaken one ended no lower, to within 4 meV, so r²SCAN then relaxed the other. Longer repeats and other packings weren't searched, so it needn't be the lowest form, and a real film might reconstruct or break up. One O atom in each 2 of those repeats was then set on the upper face at 6 places in turn, and the whole film was shaken and relaxed in PBEsol. Those ended up to 0.07 eV apart, and r²SCAN relaxed the lowest, in any symmetry that it nearly had and that cost it no energy. It did the same for the next that was over 0.02 eV higher, and this is the lower of the two. Other coverages, other orders and starts beneath the face weren't tried. The cover has one atom in every 2 repeats of the bare film, or 7.3 per nm². It's perfectly ordered, so it changes the bands but scatters nothing. Its atoms lie 2.8 Å apart, in rows that are 4.9 Å apart and run at 60° to [10-1] and 30° to [1-21]. r²SCAN's relaxation has 0.1 eV of smearing, and k-points that span 40 Å or more. With those it also tried a start with parallel moments and one with mixed signs. No moment of 0.1 μB stayed that lowers the cell by 3 meV, so the final runs start with no spin.", "tests": "Our sums gave free electrons' exact conductance within 1% in one, two and three dimensions, but they can miscount at a node or a small gap, usually upwards, unless the mesh there is very fine. Several metals' bulk conductances are within about 1% of those that a second code, our DFT code, gave by another method, and CoSi's and CuAl2's within 3%. A finer mesh moved most tested bulks' by at most about 1%. In seven films, of Cu, Ru, Mo, NiAl, MoP, CoSi and NbAs, a cutoff of 600 eV, 5 Å more vacuum, denser k-points or a finer mesh for the bands moved r²SCAN's conductance by at most 1.1%, its excess energy by 0.4% and its work function by 0.03 eV (0.7%). ", "lab_check": "The conductance hasn't been checked against measurements. The work functions missed our check, on 24 clean faces of ten elements, in films of 1.5 nm or more, against Derry, Kern and Worth's recommended values (as arXiv:1902.07811 quotes them). On average r²SCAN's were 0.28 eV (5.9%) off, PBEsol's 0.20 eV (4.2%) and RPBE's 0.41 eV (8.7%), mostly too low, where our mark was 5%. Their changes between faces were 38 to 43% off, against a mark of 35%, though about 89% had the right sign.", "results": {"r²SCAN": {"ballistic_conductance_along": {"[10-1]": {"in_quanta_of_2e2_over_h_per_nm_of_width": 5.81, "per_area_of_the_cross_section_per_fOhm_m2": 0.651, "the_bulk's_per_fOhm_m2": 1.37, "over_the_bulk's": 0.474, "over_the_bare_film's": 0.533, "quanta_with_the_chemical_potential_shifted_by_eV": {"-0.2": 5.92, "-0.1": 5.87, "+0.1": 5.25, "+0.2": 4.72}, "conductivity_over_the_bulk's_if_all_states_had_one_lifetime": 0.259}, "[1-21]": {"in_quanta_of_2e2_over_h_per_nm_of_width": 6.26, "per_area_of_the_cross_section_per_fOhm_m2": 0.702, "the_bulk's_per_fOhm_m2": 1.42, "over_the_bulk's": 0.493, "over_the_bare_film's": 0.551, "quanta_with_the_chemical_potential_shifted_by_eV": {"-0.2": 6.41, "-0.1": 6.52, "+0.1": 5.6, "+0.2": 4.94}, "conductivity_over_the_bulk's_if_all_states_had_one_lifetime": 0.258}}, "density_of_states_at_the_chemical_potential_per_eV_and_atom_of_the_conductor": 0.37, "the_bulk's_density_of_states": 0.375, "mean_of_the_two_faces'_work_functions_eV": 4.1, "adsorption_energy_eV_per_atom": -4.93}, "PBEsol": {"lengths_scaled_by": 1.0072, "ballistic_conductance_along": {"[10-1]": {"in_quanta_of_2e2_over_h_per_nm_of_width": 5.98, "per_area_of_the_cross_section_per_fOhm_m2": 0.666, "the_bulk's_per_fOhm_m2": 1.46, "over_the_bulk's": 0.458, "over_the_bare_film's": 0.515, "quanta_with_the_chemical_potential_shifted_by_eV": {"-0.2": 6.3, "-0.1": 6.06, "+0.1": 5.43, "+0.2": 4.97}, "conductivity_over_the_bulk's_if_all_states_had_one_lifetime": 0.257}, "[1-21]": {"in_quanta_of_2e2_over_h_per_nm_of_width": 6.46, "per_area_of_the_cross_section_per_fOhm_m2": 0.72, "the_bulk's_per_fOhm_m2": 1.5, "over_the_bulk's": 0.48, "over_the_bare_film's": 0.537, "quanta_with_the_chemical_potential_shifted_by_eV": {"-0.2": 6.9, "-0.1": 6.78, "+0.1": 5.63, "+0.2": 5.16}, "conductivity_over_the_bulk's_if_all_states_had_one_lifetime": 0.268}}, "density_of_states_at_the_chemical_potential_per_eV_and_atom_of_the_conductor": 0.389, "the_bulk's_density_of_states": 0.405, "mean_of_the_two_faces'_work_functions_eV": 4.13, "adsorption_energy_eV_per_atom": -4.7}, "RPBE": {"lengths_scaled_by": 1.0187, "ballistic_conductance_along": {"[10-1]": {"in_quanta_of_2e2_over_h_per_nm_of_width": 5.95, "per_area_of_the_cross_section_per_fOhm_m2": 0.655, "the_bulk's_per_fOhm_m2": 1.44, "over_the_bulk's": 0.454, "over_the_bare_film's": 0.514, "quanta_with_the_chemical_potential_shifted_by_eV": {"-0.2": 6.34, "-0.1": 6.01, "+0.1": 5.42, "+0.2": 4.94}, "conductivity_over_the_bulk's_if_all_states_had_one_lifetime": 0.256}, "[1-21]": {"in_quanta_of_2e2_over_h_per_nm_of_width": 6.48, "per_area_of_the_cross_section_per_fOhm_m2": 0.713, "the_bulk's_per_fOhm_m2": 1.48, "over_the_bulk's": 0.481, "over_the_bare_film's": 0.541, "quanta_with_the_chemical_potential_shifted_by_eV": {"-0.2": 6.95, "-0.1": 6.73, "+0.1": 5.58, "+0.2": 5.16}, "conductivity_over_the_bulk's_if_all_states_had_one_lifetime": 0.271}}, "density_of_states_at_the_chemical_potential_per_eV_and_atom_of_the_conductor": 0.396, "the_bulk's_density_of_states": 0.411, "mean_of_the_two_faces'_work_functions_eV": 4.02, "adsorption_energy_eV_per_atom": -4.27}}, "agreement_on_the_conductance_per_area": {"[10-1]": {"range_across_methods_as_percent_of_their_mean": 2, "it_is": "below the bulk's in every method"}, "[1-21]": {"range_across_methods_as_percent_of_their_mean": 3, "it_is": "below the bulk's in every method"}}, "inside_the_film": {"about": "In r²SCAN. The shares of the conductance along [10-1] weigh each state by its projections on the atoms' spheres, which favour d orbitals.", "layers": 3, "spacings_of_the_top_layers_in_the_bulk_and_here_A": [[2.303, 2.353], [2.303, 2.313]], "the_cover": {"atoms_per_nm2": 7.3, "height_over_the_conductor's_highest_atom_A": 0.64, "bonds_within_1.25_times_its_shortest_A": {"Al": [1.82, 1.82, 1.83]}, "percent_of_the_conductance": 7.5}, "percent_of_the_conductance_by_layer_from_the_top": [["Al2", 16.7], ["Al2", 37.5], ["Al2", 38.3]]}, "structure_in_r²SCAN": {"repeat_A": [[4.2303, 2.4424, 0.0], [-1.4101, 2.4424, 0.0]], "currents'_directions": {"[10-1]": [1.0, 0.0, 0.0], "[1-21]": [0.0, -1.0, 0.0]}, "atoms_A": [["Al", 2.75, 1.612, 7.514], ["Al", 1.376, 0.819, 9.835], ["Al", -0.075, -0.019, 12.075], ["Al", 4.161, 4.055, 7.51], ["Al", 2.774, 3.255, 9.816], ["Al", 1.215, 2.354, 12.282], ["O", 2.753, 1.614, 12.919]]}, "run_times": ["r²SCAN relaxation of a bulk crystal, in VASP, 2 runs (1 atoms): 12 to 28 s each on 16 vCPUs (AMD EPYC).", "r²SCAN bands of a bulk crystal, in VASP (1 atoms): 173 s on 16 vCPUs (AMD EPYC).", "PBEsol relaxation of a bulk crystal, in VASP, 2 runs (1 atoms): 6 to 7 s each on 16 vCPUs (AMD EPYC).", "PBEsol bands of a bulk crystal, in VASP (1 atoms): 65 s on 16 vCPUs (AMD EPYC).", "RPBE relaxation of a bulk crystal, in VASP, 2 runs (1 atoms): 6 to 8 s each on 16 vCPUs (AMD EPYC).", "RPBE bands of a bulk crystal, in VASP (1 atoms): 56 s on 16 vCPUs (AMD EPYC).", "PBEsol relaxation of a film, in VASP, 10 runs (3 to 7 atoms): 11 to 542 s each on 16 vCPUs (AMD EPYC, Intel Xeon).", "r²SCAN relaxation of a film, in VASP, 3 runs (3 to 7 atoms): 45 to 264 s each on 16 vCPUs (AMD EPYC).", "r²SCAN single point of a film, in VASP, 7 runs (3 to 7 atoms): 41 to 298 s each on 16 vCPUs (AMD EPYC, Intel Xeon).", "r²SCAN bands of a film, in VASP, 2 runs (3 to 7 atoms): 410 to 3,052 s each on 16 vCPUs (AMD EPYC, Intel Xeon).", "r²SCAN single point of a bulk crystal, in VASP (1 atoms): 369 s on 16 vCPUs (Intel Xeon).", "PBEsol bands of a film, in VASP, 2 runs (3 to 7 atoms): 186 to 997 s each on 16 vCPUs (AMD EPYC).", "PBEsol single point of a bulk crystal, in VASP (1 atoms): 59 s on 16 vCPUs (AMD EPYC).", "RPBE bands of a film, in VASP, 2 runs (3 to 7 atoms): 134 to 1,254 s each on 16 vCPUs (AMD EPYC).", "RPBE single point of a bulk crystal, in VASP (1 atoms): 100 s on 16 vCPUs (Intel Xeon).", "PBEsol relaxation of a film, in VASP, which ended unfinished, 3 runs (7 atoms): 566 to 885 s each on 16 vCPUs (AMD EPYC, Intel Xeon).", "r²SCAN relaxation of a molecule, in VASP, 2 runs (2 atoms): 24 to 63 s each on 16 vCPUs (AMD EPYC).", "r²SCAN single point of a molecule, in VASP (2 atoms): 34 s on 16 vCPUs (AMD EPYC).", "PBEsol single point of a film, in VASP (3 atoms): 45 s on 16 vCPUs (AMD EPYC).", "PBEsol relaxation of a molecule, in VASP, 2 runs (2 atoms): 14 to 30 s each on 16 vCPUs (AMD EPYC).", "PBEsol single point of a molecule, in VASP (2 atoms): 14 s on 16 vCPUs (AMD EPYC).", "RPBE single point of a film, in VASP (3 atoms): 40 s on 16 vCPUs (AMD EPYC).", "RPBE relaxation of a molecule, in VASP, 2 runs (2 atoms): 17 to 28 s each on 16 vCPUs (AMD EPYC).", "RPBE single point of a molecule, in VASP (2 atoms): 13 s on 16 vCPUs (AMD EPYC)."]}